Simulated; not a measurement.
{"formula": "TiTaSbO6", "space_group": "P-31c", "property": "effective masses", "method": {"name": "r²SCAN without spin–orbit coupling or phonons, as the bare bands' conductivity masses, averaged over each edge's carriers at 300 K", "program": "The DFT code and BoltzTraP2 26.3.1"}, "notes": ["A carrier's mass is the harmonic mean over directions.", "The distance to the next band is the least at one k-point, among the states within 0.1 eV of the edge.", "The remaining notes are on the crystal's structure and ground state.", "The gap in r²SCAN is typically 20 to 30% too narrow, by our tests."], "caution": "Some of these results are doubtful; see the notes after them.", "structure": {"cell": {"a": 5.19, "c": 9.611}, "sites": [["Ti", "2c", "1/3", "2/3", 0.25], ["Ta", "2d", "2/3", "1/3", 0.25], ["Sb", "2b", 0, 0, 0], ["O", "12i", 0.0031, 0.3647, 0.1384]], "relaxed_in": "r²SCAN", "starting_structure": "a calculated one from the Alexandria database"}, "values": {"electron_mass_mₑ": 0.96, "electron_masses_by_direction_mₑ": {"in the ab plane": 1.2, "along c": 0.67}, "electron_density_of_states_mass_mₑ": 2.4, "effective_density_of_conduction_states_at_300_K_per_cm3": 9.1e+19, "conduction_bottom_at": "M", "distance_to_the_next_conduction_band_eV": 0.18, "hole_mass_mₑ": 0.5, "hole_masses_by_direction_mₑ": {"in the ab plane": 0.46, "along c": 0.58}, "hole_density_of_states_mass_mₑ": 0.48, "effective_density_of_valence_states_at_300_K_per_cm3": 8.5e+18, "valence_top_at": "Γ", "distance_to_the_next_valence_band_eV": 1.27}, "ground_state": {"method": "r²SCAN", "program": "dft", "energy_above_hull_meV_per_atom": 107, "magnetic_order": "none"}, "notes_on_the_results": {"notes": ["The gap of these bands, 1.11 eV, is well under HSE06's with spin–orbit coupling, 1.87, so their edges may be other states than the real ones, or have other shapes.", "The remaining notes are on the crystal's structure and ground state.", "Another structure of this formula, one from the Materials Project in space group P-1, lies 99 meV per atom below the crystal."], "on_the_method": {"known_error": "These bands' gap is far from HSE06's, which our tests don't cover, and a light band's mass can then be off by a factor of two or more."}}, "run_times": {"this_property": ["r²SCAN single point with band energies (18 atoms, 48 k-points, bands at 40 k-points): 13 s on 4 vCPUs (AMD EPYC).", "r²SCAN single point with band energies, 4 runs (18 atoms, 48 k-points): from 13 s (bands at 189 k-points) to 22 s (bands at 320 k-points) on 16 vCPUs (AMD EPYC), summing to 70 s.", "BoltzTraP2, band interpolation and Boltzmann transport (18 atoms, 5 bands, 381 irreducible k-points): 7 s on 4 vCPUs (AMD EPYC).", "Together these used 20 vCPU-minutes."]}}